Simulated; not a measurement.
{"formula": "Hf2Ti3Zn3", "space_group": "Pmmm", "property": "magnetic moments under pressure", "method": {"name": "r²SCAN, from cells of slightly less and more volume with the shape and atoms relaxed, at 0 K", "program": "dft", "known_error": "In our tests of r²SCAN on three strongly magnetic metals, the net moment's fall with pressure was within 12% of the measured one in two of them, but three times too small in YFe₂, and in 29 crystals whose d ln m/d ln V was 1 or more, another meta-GGA found no magnetic order in half, and typically differed by a factor of two in the rest."}, "notes": ["The values leave out spin–orbit coupling.", "The remaining notes are on the crystal's structure and ground state.", "r²SCAN can give a metal moments that are too large, or that the real one lacks, and can choose the wrong order."], "values": {"log_moment_slope_with_log_volume": 2.26, "hydrostatic_bulk_modulus_GPa": 105}, "structure": {"cell": {"a": 4.117, "b": 4.139, "c": 8.051}, "sites": [["Hf", "2q", 0, 0, 0.2535], ["Ti", "1e", 0, 0.5, 0], ["Ti", "2t", 0.5, 0.5, 0.2607], ["Zn", "1b", 0.5, 0, 0], ["Zn", "1d", 0.5, 0, 0.5], ["Zn", "1g", 0, 0.5, 0.5]], "relaxed_in": "r²SCAN", "starting_structure": "a calculated one from the Alexandria database"}, "ground_state": {"method": "r²SCAN", "program": "dft", "energy_above_hull_meV_per_atom": 56, "magnetic_order": "antiferromagnetic"}, "notes_on_the_results": {"notes": ["With 2% less and more volume (steps of 0.02 in ln V), and the shape and atoms relaxed, in the same magnetic order, the pressure changes by +2.19 and −2.03 GPa, which is a bulk modulus of 105 GPa. Each 1% of volume changes a by 0.35%, b by 0.39% and c by 0.26%.", "The integral of the spin density's size, which is 0.47 μB per atom, changes by −4.52% when squeezed and by +4.51% when stretched, so d ln m/d ln V is 2.26."]}, "run_times": {"this_property": ["r²SCAN relaxation in a fixed cell, 8 runs (16 atoms, 350 k-points, spin-polarised): from 2.2 min to 3.2 min (both of those: 3 steps) on 16 vCPUs (Intel Xeon), summing to 22 min."]}}